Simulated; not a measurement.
{"formula": "Ba3Sc2Bi4", "space_group": "C2/m", "property": "relaxed structure and formation energy", "method": {"name": "r²SCAN+rVV10", "program": "our DFT code"}, "notes": ["A learned potential took the relaxation's first steps, and DFT finished it. No distortion of lower symmetry was looked for, except any that an order of spins or orbitals brings, so the crystal may be unstable against one.", "The hull is built from a list of measured and predicted phases of these elements, in the same method. Most of those were relaxed by a learned potential and then loosely by DFT, which in a few left the potential's cell as it was.", "In our tests the cohesive energies of 22 transition metals missed by 0.4 eV per atom on average, and a compound carries its elements' errors in proportion.", "Without spin–orbit coupling, which lowers free atoms of Tl, Pb, Bi and Po, the cohesive energy is too high.", "A label such as Ba1 counts that element's sites, in the structure's order.", "The formation energy is relative to bcc Ba, hcp Sc (ferromagnetic in r²SCAN+rVV10, unlike the real metal; the moments lower that metal by about 40 meV per Sc atom) and rhombohedral Bi.", "Our list of phases has no other structure of this formula, so none was compared."], "caution": "Some of these results are doubtful; see the notes after them.", "structure": {"cell": {"a": 18.274, "b": 4.812, "c": 8.53, "beta": 111.4}, "sites": [["Ba", "2a", 0, 0, 0], ["Ba", "4i", 0.1249, 0, 0.5463], ["Sc", "4i", 0.3258, 0, 0.0173], ["Bi", "4i", 0.217, 0, 0.2052], ["Bi", "4i", 0.4772, 0, 0.2719]], "relaxed_in": "r²SCAN+rVV10", "before_relaxation": {"source": "a calculated one from the Alexandria database", "space_group": "C2/m", "cell": {"a": 18.477, "b": 4.875, "c": 8.593, "beta": 111.61}, "sites": [["Ba", "2a", 0, 0, 0], ["Ba", "4i", 0.1264, 0, 0.5523], ["Sc", "4i", 0.3251, 0, 0.0187], ["Bi", "4i", 0.2159, 0, 0.2041], ["Bi", "4i", 0.4784, 0, 0.2752]]}}, "values": {"formation_energy_eV_per_atom": -0.991, "energy_above_hull_meV_per_atom": 67, "cohesive_energy_eV_per_atom": 3.8, "band_gap_eV": 0.0, "states_at_fermi_level_per_eV_per_atom": 0.19, "unenhanced_sommerfeld_coefficient_mJ_per_K2_per_mol_of_atoms": 0.44, "density_g_per_cm3": 6.36, "volume_Å3_per_atom": 38.8, "magnetic_order": "none", "formation_energy_with_spin_orbit_eV_per_atom": -0.974, "band_gap_with_spin_orbit_eV": 0.0, "states_at_fermi_level_with_spin_orbit_per_eV_per_atom": 0.28, "dimensions_of_bonding": 3, "is_polar": false, "nearest_neighbours_Å": {"Sc–Bi": 2.83, "Ba–Bi": 3.47}, "neighbours": {"Ba1": "6 Bi (4 at 3.47 and 2 at 3.70 Å) and 4 Sc at 4.04 Å", "Ba2": "7 Bi at 3.71 to 3.86 Å", "Sc": "4 Bi (1 at 2.83, 1 at 2.98 and 2 at 2.99 Å), 2 Sc at 3.60 Å and 2 Ba at 4.04 Å", "Bi1": "3 Sc (1 at 2.98 and 2 at 2.99 Å) and 4 Ba (1 at 3.70, 2 at 3.76 and 1 at 3.86 Å)", "Bi2": "1 Sc at 2.83 Å, 6 Ba (2 at 3.47, 2 at 3.71 and 2 at 3.73 Å) and 1 Bi at 3.67 Å"}, "lowest_mixture_of_other_formulas": [{"formula": "Ba3ScBi3", "space_group": "P2_1/c", "share_of_atoms": 0.778, "formation_energy_eV_per_atom": -1.113, "structure_is_by_analogy": true}, {"formula": "ScBi", "space_group": "P6_3/mmc", "share_of_atoms": 0.222, "formation_energy_eV_per_atom": -0.864, "structure_is_from": "our own calculations"}], "energy_above_that_mixture_meV_per_atom": 67}, "notes_on_the_results": {"notes": ["The values with spin–orbit coupling rest on a further run, with no atom moved. All the others leave it out. In our tests on six compounds, our DFT code and VASP differed by 0.01 eV per atom on average in the coupling's effect on the formation energy. The coupling's change in the states at the Fermi level is only rough, above all near a band's edge, since its tetrahedra aren't corrected for the bands' curvature. The states vary steeply with energy near the Fermi level, so their average can be far from the density at that level itself.", "The states at the Fermi level are averaged over about 0.1 eV. Its bands overlap so little that this average may be what gives it most of them, so they and the Sommerfeld coefficient are only rough.", "No moments survive from a start with parallel spins.", "Any gap is under 0.05 eV, as the valence and conduction bands touch or nearly do.", "With spin–orbit coupling it has no gap, as the valence and conduction bands overlap by at least 0.08 eV. Without it there is none, as they overlap by at least 0.02 eV. The two overlaps come from different k-points, so a change in them needn't all be the coupling's.", "Its bands, in r²SCAN+rVV10, touch or overlap only slightly, and that functional can close a real gap."], "on_the_method": {"known_error": "On compounds with a large volume per atom in our tests, it missed measured formation enthalpies by 0.06 eV per atom and volumes by 1.7% on average. Its competing phases and elements may have used any of our builds. Put on one zero, their energies agreed within 0.13 meV per atom in nine of ten, but about one magnetic run in fifty ended in another state."}}, "run_times": {"relaxation_and_ground_state": ["The learned potential PET-MAD, first guess at the structure, which DFT may not use (9 atoms): 11 s on 4 vCPUs (AMD EPYC).", "Our DFT code, r²SCAN+rVV10 single point, 2 runs (9 atoms): 14 s (24 k-points, spin-polarised) and 14 s (96 k-points, light settings) on 4 vCPUs (AMD EPYC).", "Our DFT code, r²SCAN+rVV10 single point (9 atoms, 96 k-points, spin-polarised, light settings): 9 s on 16 vCPUs (AMD EPYC).", "Our DFT code, r²SCAN+rVV10 relaxation, 2 runs (9 atoms): 12 s (288 k-points, 2 steps) and 20 s (135 k-points, 7 steps) on 16 vCPUs (AMD EPYC).", "Our DFT code, r²SCAN+rVV10 single point with band energies, 2 runs (9 atoms, 135 k-points): 11 s (bands at 24 k-points) and 17 s (bands at 205 k-points) on 16 vCPUs (AMD EPYC).", "Our DFT code, r²SCAN+rVV10 single point with density of states (9 atoms, 72 k-points, 576-point k-mesh for the density of states): 21 s on 16 vCPUs (AMD EPYC).", "Our DFT code, r²SCAN+rVV10+SOC single point with density of states (9 atoms, 72 k-points, 576-point k-mesh for the density of states): 58 s on 16 vCPUs (AMD EPYC).", "Our DFT code, r²SCAN+rVV10+SOC single point with band energies (9 atoms, 72 k-points, bands at 12 k-points): 19 s on 16 vCPUs (AMD EPYC).", "Together these used 47 vCPU-minutes."]}}